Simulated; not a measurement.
{"material": "amorphous SiO₂/largely crystalline HfO₂ with an oxide layer of 50% Mg and 50% Sr, at 10.9×10¹⁴ cations/cm²", "family": "thinner and thicker dipole layers between amorphous silica and largely crystalline hafnia", "design": {"dopant": "Mg", "codopant": "Sr", "share": 50, "cations": 12}, "added_cations_1e14_per_cm2": {"Mg": 5.44, "Sr": 5.44}, "method": "Learned potentials made this structure. NEP89 quenched the two films, and PET-MAD relaxed them, and then, with every mass set to 25 u, melted the middle of the stack at 5000 K, held it at 3200 K for 4.5 ps, cooled it to 1400 K in 9 ps and then to 100 K, and relaxed it. r²SCAN at 500 eV (PAW, Γ point, dipole correction) then relaxed it for up to 12 steps, towards 0.12 eV/Å. Atoms tagged 0 stayed where the potentials put them, and those tagged 2 moved as one body. The undoped stacks' and crystalline oxides' values were calculated beforehand in the DFT code, with the same PAW files. A threshold shift is the vacuum step of a blank, which is the same stack with a layer of HfO₂, less this stack's. The blank's layer has as many cations as this one. What HSE06 adds to the blank is taken from a blank with eight. No cell was tested for whether bonds still join the silica to the hafnia.", "check_against_measurements": "At this dose the method failed its check. With La, Al and Y, mean shifts from the blank were 0.37 V off, where predicting no shift gives 0.29, though the three came out in the measured order. From the stack with no layer, which wasn't the check's zero, they were 0.20 V off. The measured values were interpolated or scaled from other doses, and the other elements and quantities are unchecked at this one. Measured with Mg alone, in other stacks: −0.2 V (Ritzenthaler et al., ICICDT 2015) and −0.5 V (Sato et al., VLSI Symposium 2008), both at unknown doses. Measured with Sr alone, in other stacks: the most negative of five caps of unknown dose (Kirsch et al., Applied Physics Letters, 2008), whose shifts were 0.25 to 0.6 V in size (Sivasubramani et al., VLSI Symposium 2007).", "limits": "There is no silicon channel, gate metal or fixed charge, and the layer was put at the interface by hand. The potentials have no explicit long-range electrostatics. PET-MAD's energies favour large dipoles more than r²SCAN's do, so it probably exaggerates differences between layers. The slab's free faces can set its gap. The melt's height is fixed by an assumed volume for each oxide, which the added thickness mostly repeats.", "note": "This is one small glass. Its step scatters from glass to glass by 0.6 to 1.2 V, depending on the layer, so only the mean of many is a prediction. A state's shares are as the DFT code divides it among the atoms, and another division would give other shares.", "zero_of_the_shifts": "The blank only adds HfO₂ to HfO₂, which should shift nothing, yet its vacuum step lies 0.41 ± 0.05 V from that of the stack with no layer, for an unknown cause. So the zero of these shifts is unsure by about that much, and those from the blank were mostly more negative than the measured ones.", "threshold_shift_of_all_cells_V": {"mean": -1.234, "standard_error": 0.091, "cells": 128, "mean_from_the_stack_with_no_layer": -0.824}, "r2SCAN": {"vacuum_step_hafnia_less_silica_eV": -1.037, "slab_gap_eV": 3.192, "highest_filled_state_shares": {"O": 0.91, "Si": 0.0, "Hf": 0.01, "Mg": 0.01, "Sr": 0.06}, "lowest_empty_state_shares": {"O": 0.58, "Si": 0.09, "Hf": 0.03, "Mg": 0.16, "Sr": 0.14}, "threshold_shift_V": -0.886, "largest_force_left_eV_per_angstrom": 0.118, "dopants": {"Mg": {"effective_coordination_number": 3.96, "oxygen_bond_angstrom": 1.993, "share_of_its_oxygens_on_Si": 0.74, "share_of_its_oxygens_on_Hf": 0.32}, "Sr": {"effective_coordination_number": 5.04, "oxygen_bond_angstrom": 2.517, "share_of_its_oxygens_on_Si": 0.61, "share_of_its_oxygens_on_Hf": 0.43}}, "Si_O_Si_bridges": 39, "oxygens_on_one_Si": 18, "O_O_bonds": 0}, "structure_from_the_learned_potentials": {"cell_angstrom": [10.5, 10.5, 30.0], "elements": "O O O O O O Si O Si Si Si O O O O O Si Si Si O O O O O O Si Si Si O O O Si O O O O Si O O O O Si O O O O Si Si O O Si Si O O Si O O O O O Si Si Si Si O O O Si O O O Si O O Hf O O Hf Hf Hf O O O Hf O O O O Hf O O O Hf O O Hf O O O O Hf O Hf O O Hf O O O O O O Hf Hf Hf O Hf Hf O O O Hf Hf O Hf O O O Hf O Hf O O O O O O O O Hf Hf O O Hf Mg Mg Mg O Mg Sr O Mg O O Sr Sr O O O Mg Sr O O Sr O Sr O O", "tags": "010001100100101110101101100111011110100001101111011100001100000110101010222211121121122122122121222111221222211122111111122211121211212121222211111111111111111111111111", "positions_angstrom": [[2.609, 7.785, 8.444], [7.931, 8.946, 11.981], [5.663, 5.964, 8.661], [4.306, 8.141, 6.496], [8.296, 1.01, 6.333], [1.099, 7.292, 10.625], [9.515, 0.935, 13.565], [8.242, 5.737, 7.656], [5.286, 4.387, 8.595], [1.588, 5.914, 11.355], [10.488, 8.053, 6.61], [6.395, 3.799, 7.586], [10.467, 2.211, 13.192], [2.153, 3.563, 5.876], [5.302, 3.635, 10.11], [1.241, 9.77, 9.677], [5.188, 10.338, 16.29], [8.825, 5.439, 6.17], [1.264, 8.183, 9.282], [3.838, 4.085, 7.933], [4.038, 9.542, 12.906], [5.423, 8.711, 16.154], [0.274, 1.742, 6.166], [5.043, 1.64, 12.434], [6.295, 6.923, 12.014], [6.728, 1.001, 6.663], [0.624, 3.317, 6.41], [6.397, 6.207, 13.516], [7.806, 7.091, 9.876], [9.473, 0.087, 10.707], [6.477, 1.127, 8.291], [5.567, 0.374, 9.372], [8.815, 1.053, 14.996], [6.663, 0.061, 10.525], [4.349, 1.242, 9.99], [6.797, 8.0, 7.68], [0.318, 3.491, 9.569], [1.538, 8.068, 6.092], [9.853, 0.628, 8.36], [2.889, 5.972, 6.421], [6.051, 10.086, 6.239], [1.617, 5.701, 14.374], [0.892, 1.953, 10.003], [4.785, 4.361, 5.516], [2.764, 1.167, 13.93], [1.195, 4.619, 10.446], [4.177, 0.531, 13.432], [0.178, 0.511, 9.721], [9.567, 6.902, 5.872], [9.32, 3.616, 10.037], [8.024, 10.459, 11.369], [7.759, 7.377, 11.455], [9.976, 4.324, 5.84], [4.895, 9.647, 8.561], [7.15, 6.618, 8.473], [6.222, 2.207, 5.679], [2.417, 7.147, 14.5], [0.634, 5.378, 15.613], [7.487, 4.775, 5.407], [0.604, 3.731, 7.965], [3.409, 4.463, 6.399], [5.507, 8.925, 7.242], [6.265, 3.812, 5.965], [4.492, 2.478, 11.039], [4.828, 6.346, 13.969], [0.049, 7.833, 8.262], [0.849, 5.672, 12.848], [2.859, 7.511, 6.861], [8.908, 6.688, 12.316], [9.984, 9.557, 6.261], [8.115, 1.055, 12.573], [9.77, 0.587, 6.754], [8.875, 3.598, 22.579], [1.882, 8.849, 22.586], [7.125, 10.263, 23.064], [3.625, 1.203, 24.593], [0.159, 4.692, 20.929], [3.697, 0.611, 19.158], [1.954, 3.344, 20.463], [5.377, 2.35, 24.167], [3.651, 4.693, 20.894], [5.473, 4.548, 18.926], [3.63, 8.894, 24.544], [0.366, 0.947, 18.858], [2.411, 7.179, 19.47], [1.878, 6.127, 22.776], [7.128, 6.454, 24.588], [0.035, 10.127, 20.843], [7.127, 5.013, 23.063], [1.878, 3.599, 22.582], [10.416, 7.644, 20.233], [5.38, 3.596, 22.58], [3.626, 10.262, 23.068], [7.366, 7.502, 20.524], [8.877, 8.847, 22.582], [6.975, 5.882, 19.289], [0.128, 6.453, 24.591], [5.375, 0.876, 22.779], [7.127, 1.204, 24.589], [8.845, 1.752, 18.641], [7.604, 8.754, 16.831], [7.522, 6.971, 17.65], [8.876, 2.35, 24.164], [3.628, 3.645, 24.538], [3.672, 5.763, 16.979], [1.879, 7.598, 24.168], [1.877, 0.877, 22.778], [0.126, 1.205, 24.591], [3.629, 6.452, 24.589], [3.622, 9.706, 20.827], [2.056, 4.451, 18.778], [5.167, 0.541, 14.786], [0.127, 10.264, 23.067], [3.627, 5.013, 23.062], [8.889, 8.831, 20.473], [8.014, 3.499, 16.035], [5.374, 3.241, 20.483], [3.691, 5.73, 18.915], [7.113, 4.735, 20.991], [2.139, 1.942, 18.816], [5.453, 9.838, 18.986], [5.378, 7.599, 24.164], [1.877, 2.35, 24.166], [0.126, 8.895, 24.542], [5.552, 8.643, 20.514], [1.779, 9.919, 18.849], [7.2, 2.244, 20.564], [8.877, 0.874, 22.776], [1.676, 8.698, 20.439], [5.375, 8.847, 22.58], [7.058, 0.786, 19.09], [7.145, 10.089, 20.901], [5.378, 6.125, 22.774], [0.166, 2.275, 20.379], [7.124, 8.896, 24.539], [9.186, 8.523, 15.769], [7.127, 3.647, 24.54], [8.69, 4.766, 18.906], [0.124, 3.646, 24.538], [0.127, 5.014, 23.064], [8.878, 7.599, 24.167], [8.878, 6.126, 22.776], [5.334, 1.859, 18.885], [8.941, 3.437, 20.403], [4.008, 4.794, 12.858], [3.694, 7.678, 12.866], [9.057, 2.043, 16.616], [3.14, 6.156, 11.731], [4.198, 7.059, 15.698], [8.704, 5.592, 15.965], [5.159, 7.041, 19.46], [1.879, 2.645, 13.022], [0.422, 1.382, 16.909], [6.683, 0.284, 16.903], [9.079, 4.242, 12.216], [0.288, 5.98, 18.701], [8.438, 9.554, 18.583], [10.17, 9.956, 13.468], [3.84, 0.325, 17.041], [8.962, 8.297, 13.76], [2.302, 3.36, 16.58], [3.295, 3.267, 11.749], [6.649, 4.616, 13.302], [1.156, 10.036, 15.391], [7.359, 7.041, 14.508], [6.796, 2.385, 14.442], [3.66, 2.074, 20.751], [2.58, 4.338, 14.203]]}, "structure_after_r2SCAN": {"cell_angstrom": [10.5, 10.5, 30.0], "elements": "O O O O O O Si O Si Si Si O O O O O Si Si Si O O O O O O Si Si Si O O O Si O O O O Si O O O O Si O O O O Si Si O O Si Si O O Si O O O O O Si Si Si Si O O O Si O O O Si O O Hf O O Hf Hf Hf O O O Hf O O O O Hf O O O Hf O O Hf O O O O Hf O Hf O O Hf O O O O O O Hf Hf Hf O Hf Hf O O O Hf Hf O Hf O O O Hf O Hf O O O O O O O O Hf Hf O O Hf Mg Mg Mg O Mg Sr O Mg O O Sr Sr O O O Mg Sr O O Sr O Sr O O", "tags": "010001100100101110101101100111011110100001101111011100001100000110101010222211121121122122122121222111221222211122111111122211121211212121222211111111111111111111111111", "positions_angstrom": [[2.609, 7.785, 8.444], [7.925, 8.944, 11.941], [5.663, 5.964, 8.661], [4.306, 8.141, 6.496], [8.296, 1.01, 6.333], [1.028, 7.318, 10.61], [9.573, 0.884, 13.475], [8.242, 5.737, 7.656], [5.286, 4.387, 8.595], [1.495, 5.935, 11.335], [10.488, 8.053, 6.61], [6.395, 3.799, 7.586], [10.456, 2.222, 13.169], [2.153, 3.563, 5.876], [5.314, 3.646, 10.106], [1.278, 9.785, 9.642], [5.205, 10.092, 16.043], [8.825, 5.439, 6.17], [1.263, 8.196, 9.271], [3.838, 4.085, 7.933], [3.836, 9.579, 12.746], [5.282, 8.477, 15.899], [0.274, 1.742, 6.166], [5.022, 1.651, 12.35], [6.34, 6.874, 11.954], [6.728, 1.001, 6.663], [0.624, 3.317, 6.41], [6.429, 6.264, 13.49], [7.847, 7.085, 9.85], [9.474, -0.016, 10.638], [6.477, 1.127, 8.291], [5.556, 0.377, 9.356], [8.78, 0.833, 14.852], [6.635, 0.046, 10.514], [4.324, 1.261, 9.916], [6.797, 8.0, 7.68], [0.258, 3.46, 9.543], [1.538, 8.068, 6.092], [9.853, 0.628, 8.36], [2.889, 5.972, 6.421], [6.051, 10.086, 6.239], [1.584, 5.646, 14.35], [0.865, 1.948, 10.018], [4.785, 4.361, 5.516], [2.846, 1.279, 13.945], [1.046, 4.621, 10.475], [4.149, 0.527, 13.328], [0.185, 0.494, 9.708], [9.567, 6.902, 5.872], [9.24, 3.529, 9.943], [8.025, 10.449, 11.307], [7.79, 7.376, 11.422], [9.976, 4.324, 5.84], [4.895, 9.647, 8.561], [7.15, 6.618, 8.473], [6.222, 2.207, 5.679], [2.417, 7.084, 14.455], [0.582, 5.398, 15.567], [7.487, 4.775, 5.407], [0.604, 3.731, 7.965], [3.409, 4.463, 6.399], [5.507, 8.925, 7.242], [6.265, 3.812, 5.965], [4.464, 2.479, 10.976], [4.825, 6.239, 13.807], [0.049, 7.833, 8.262], [0.797, 5.706, 12.835], [2.859, 7.511, 6.861], [8.944, 6.707, 12.293], [9.984, 9.557, 6.261], [8.177, 1.075, 12.461], [9.77, 0.587, 6.754], [8.951, 3.173, 22.216], [1.958, 8.424, 22.222], [7.201, 9.838, 22.701], [3.701, 0.778, 24.23], [0.261, 4.277, 20.563], [3.769, 0.234, 18.906], [2.006, 2.954, 20.122], [5.453, 1.925, 23.804], [3.73, 4.289, 20.533], [5.568, 4.135, 18.54], [3.706, 8.469, 24.181], [0.406, 0.517, 18.613], [2.497, 6.756, 19.086], [1.954, 5.702, 22.413], [7.204, 6.028, 24.225], [0.108, 9.7, 20.479], [7.203, 4.588, 22.7], [1.954, 3.174, 22.218], [10.481, 7.241, 19.753], [5.456, 3.171, 22.217], [3.702, 9.837, 22.704], [7.439, 7.086, 20.144], [8.953, 8.422, 22.219], [7.066, 5.479, 18.895], [0.204, 6.028, 24.227], [5.452, 0.45, 22.415], [7.203, 0.779, 24.226], [8.924, 1.401, 18.383], [7.653, 8.423, 16.408], [7.587, 6.66, 17.28], [8.952, 1.925, 23.801], [3.704, 3.22, 24.175], [3.782, 5.354, 16.63], [1.955, 7.173, 23.805], [1.953, 0.452, 22.414], [0.202, 0.78, 24.228], [3.705, 6.026, 24.226], [3.68, 9.278, 20.482], [2.162, 3.994, 18.393], [5.24, 0.366, 14.569], [0.203, 9.839, 22.704], [3.703, 4.588, 22.699], [8.957, 8.397, 20.091], [8.157, 3.284, 15.911], [5.464, 2.858, 20.131], [3.773, 5.298, 18.56], [7.165, 4.339, 20.62], [2.177, 1.496, 18.575], [5.498, 9.447, 18.647], [5.454, 7.174, 23.801], [1.953, 1.925, 23.803], [0.202, 8.47, 24.179], [5.626, 8.223, 20.148], [1.834, 9.479, 18.464], [7.269, 1.838, 20.255], [8.953, 0.449, 22.413], [1.741, 8.254, 20.05], [5.451, 8.422, 22.216], [7.14, 0.388, 18.788], [7.215, 9.666, 20.55], [5.454, 5.7, 22.411], [0.228, 1.852, 20.109], [7.201, 8.471, 24.176], [9.392, 8.338, 15.538], [7.203, 3.222, 24.177], [8.784, 4.397, 18.59], [0.2, 3.221, 24.174], [0.203, 4.589, 22.7], [8.954, 7.174, 23.804], [8.954, 5.701, 22.413], [5.41, 1.464, 18.575], [9.014, 3.038, 20.054], [3.865, 4.79, 12.754], [3.644, 7.683, 12.805], [9.189, 1.812, 16.437], [3.059, 6.17, 11.653], [4.169, 6.86, 15.578], [8.673, 5.38, 15.479], [5.229, 6.628, 19.101], [1.854, 2.627, 12.945], [0.503, 1.019, 16.655], [6.729, -0.063, 16.615], [9.12, 4.211, 12.123], [0.395, 5.554, 18.194], [8.502, 9.202, 18.245], [10.315, 9.955, 13.3], [3.866, 0.167, 16.756], [9.142, 8.324, 13.566], [2.525, 2.652, 16.312], [3.236, 3.256, 11.638], [7.004, 4.748, 13.492], [1.199, 9.592, 15.315], [7.261, 7.273, 14.465], [6.827, 2.278, 14.394], [3.751, 1.671, 20.443], [2.493, 4.278, 14.097]]}, "run_times": ["melt and quench of 2 cells with the learned potential PET-MAD, 64 runs (168 atoms): 3,238 to 5,884 s each on 4 vCPUs (AMD EPYC, Intel Xeon).", "r²SCAN relaxation, 128 runs (168 atoms): 125 to 979 s each on 16 vCPUs (AMD EPYC, Intel Xeon).", "HSE06 single point, 4 runs (168 atoms): 448 to 914 s each on 16 vCPUs (AMD EPYC, Intel Xeon)."]}